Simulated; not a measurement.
{"formula": "CeCuF5", "space_group": "C2/c", "property": "magnetic ground state among collinear orders", "method": {"name": "r²SCAN", "program": "dft", "known_error": "On compounds of Ce, Yb and the actinides in our tests, it told rightly whether a magnet has a net moment or is an antiferromagnet in 29 of 41, and gave moments to 30 of 43 that have no magnetic order. Its competing phases and elements may have used any of our builds. Put on one zero, their energies agreed within 0.13 meV per atom in nine of ten, but about one magnetic run in fifty ended in another state."}, "notes": ["The moments are spins alone, and a site's is that within a sphere whose radius is about 0.4 of its atom's shortest bond.", "A label such as F1 counts that element's sites, in the structure's order.", "The polarisation is averaged over about 0.1 eV.", "r²SCAN leaves the 4f electron of trivalent Ce at the Fermi level, which can make an insulator a metal. A partly filled 4f shell has several states in r²SCAN, and a calculation can end in one that is up to 0.1 eV per atom above the lowest.", "Without a U, r²SCAN can turn an insulating oxide or halide with moments into a metal.", "r²SCAN can give a metal moments that are too large, or that the real one lacks, and can choose the wrong order.", "The moment on Ce is the spin alone, without the orbital moment, which opposes the spin and is usually larger."], "caution": "Some of these results are doubtful; see the notes after them.", "values": {"magnetic_order": "ferromagnetic", "kind_of_order_is_decided_in_this_method": false, "net_moment_μB_per_formula_unit": 1.47, "magnetisation_T": 0.15, "site_moments_μB": {"Ce": 0.71, "Cu": 0.6, "F1": 0.06}, "spin_polarisation_at_fermi_level_percent": 51, "list_of_orders": [{"order": "spins opposed in none of the Cu–Cu pairs at 3.78 Å, all at 5.74 Å, none of the Ce–Ce pairs at 3.88 Å and all of the Ce–Cu pairs at 3.65 Å", "energy_meV_per_magnetic_atom": -0.3}, {"order": "parallel spins", "energy_meV_per_magnetic_atom": 0}, {"order": "spins opposed in none of the Cu–Cu pairs at 3.78 Å, half at 5.74 Å, all of the Ce–Ce pairs at 3.88 Å and none of the Ce–Cu pairs at 3.65 Å", "energy_meV_per_magnetic_atom": 1.5}, {"order": "Ce opposed to Cu (spins opposed in none of the Cu–Cu pairs at 3.78 Å, none at 5.74 Å, none of the Ce–Ce pairs at 3.88 Å and all of the Ce–Cu pairs at 3.65 Å)", "energy_meV_per_magnetic_atom": 1.9}, {"order": "spins opposed in all of the Cu–Cu pairs at 3.78 Å, none at 5.74 Å, none of the Ce–Ce pairs at 3.88 Å and half of the Ce–Cu pairs at 3.65 Å", "energy_meV_per_magnetic_atom": 24}]}, "structure": {"cell": {"a": 8.993, "b": 7.146, "c": 7.555, "beta": 113.8}, "sites": [["Ce", "4e", 0, 0.437, 0.25], ["Cu", "4a", 0, 0, 0], ["F", "4e", 0, 0.1003, 0.25], ["F", "8f", 0.0152, 0.3227, 0.9628], ["F", "8f", 0.2299, 0.0395, 0.6214]], "relaxed_in": "r²SCAN", "starting_structure": "a calculated one from the Alexandria database"}, "ground_state": {"method": "r²SCAN", "program": "dft", "energy_above_hull_meV_per_atom": 65}, "notes_on_the_results": {"notes": ["By their coarse meshes of k-points, the list's energies can be several meV off.", "The magnetic order is undecided, since the lowest states are too close to rank with confidence. One of them has opposed spins and no net moment, and the values are for another.", "No state is clearly lower than this one, of those found from 12 collinear starts. The list's distances and energies, per Ce or Cu atom, are from rougher runs with fewer k-points, on the structure relaxed from parallel spins. With the full k-points, and relaxed only where that promised a gain, the best other state lies 0.3 meV per Ce or Cu atom lower. That is so slight that parallel spins are shown by convention. The list leaves out further states, from +2.1 up.", "The majority spin has a gap of 0.90 eV, with the Fermi level within 0.05 eV of its lower edge."]}}